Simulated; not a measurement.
{"formula": "Co3RuIr4", "space_group": "P4/mmm", "property": "plasma frequency and Fermi velocity", "method": {"name": "r²SCAN", "program": "The DFT code and BoltzTraP2 26.3.1", "known_error": "In our tests on 28 metals, its plasma frequencies missed the measured ones by 13% in the median and were mostly too high, most of all in the magnets Fe and FeSn, at 1.7 and 2.6 times the measured."}, "notes": ["BoltzTraP2 interpolated the bands from 497 irreducible k-points. The sums over the Fermi surface are at 300 K, without spin–orbit coupling. The plasma frequency is Drude's, unscreened. All electrons are taken to have one mean free path λ, which isn't calculated. Correlations that make electrons heavier are left out.", "These are the figures of the magnetic order that is given, and can change much with that order.", "The remaining notes are on the crystal's structure and ground state.", "r²SCAN puts the magnetic metals Cr, Fe and Co too low in energy beside many of their compounds, so one that has been made can seem unstable, most of all where that element is among its competing phases.", "r²SCAN can give a metal moments that are too large, or that the real one lacks, and can choose the wrong order."], "values": {"plasma_frequency_eV": 5.97, "rms_fermi_velocity_1e5_m_per_s": 4.18, "resistivity_times_mean_free_path_1e-16_ohm_m2": 6.54, "lowest_plasma_frequency_eV": 4.2, "highest_plasma_frequency_eV": 6.68, "resistivity_times_mean_free_path_along_best_axis_1e-16_ohm_m2": 5.16, "resistivity_times_mean_free_path_along_worst_axis_1e-16_ohm_m2": 13.9, "spin_polarisation_of_current_percent": 8}, "structure": {"cell": {"a": 2.68, "c": 14.422}, "sites": [["Co", "1a", 0, 0, 0], ["Co", "2g", 0, 0, 0.2431], ["Ru", "1b", 0, 0, 0.5], ["Ir", "2h", 0.5, 0.5, 0.1223], ["Ir", "2h", 0.5, 0.5, 0.3693]], "relaxed_in": "r²SCAN", "starting_structure": "a calculated one from the Alexandria database"}, "ground_state": {"method": "r²SCAN", "program": "dft", "energy_above_hull_meV_per_atom": 64, "magnetic_order": "ferrimagnetic"}, "notes_on_the_results": {"notes": ["The plasma frequency is 6.68 eV in the ab plane and 4.20 along c, with a root mean square of 5.97.", "The resistivity times λ is 5.16 × 10⁻¹⁶ Ω m² in the ab plane and 13.9 along c, with a harmonic mean of 6.54.", "The mean plasma frequency is 4.38 eV for the majority spin and 4.06 eV for the minority spin, which add in squares. In these sums the two spins have 0.43 and 0.58 states per eV and atom, with root-mean-square velocities of 4.69 and 3.75 × 10⁵ m/s. With one relaxation time, the current's spin polarisation is 8%, in favour of the majority spin."]}, "run_times": {"this_property": ["r²SCAN single point with band energies, 5 runs (8 atoms, 900 k-points, spin-polarised): from 17 s (bands at 84 k-points) to 38 s (bands at 320 k-points) on 16 vCPUs, summing to 2.2 min.", "BoltzTraP2, band interpolation and Boltzmann transport, 3 runs (8 atoms): from 16 s (33 bands, 84 irreducible k-points) to 19 s (35 bands, 497 irreducible k-points) on 4 vCPUs (AMD EPYC), summing to 54 s.", "Together these used 39 vCPU-minutes."]}}